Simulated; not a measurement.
{"formula": "Ba3TeO4Br2", "space_group": "Amm2", "property": "orbital make-up of the electronic states", "method": {"name": "r²SCAN+rVV10, with Löwdin's projections of the states", "program": "our DFT code", "known_error": "In our tests on 61 crystals, our DFT code and VASP agreed within 0.05 eV on a centre and 1 point on a share nine times in ten, but another choice of orbitals often changes a share by 10 to 60% of itself, and typically moves a centre by 0.1 eV, or by 0.3 for an early metal's d and 0.7 for a metal's p."}, "notes": ["Our DFT code projects the states on free atoms' orbitals, made orthogonal by Löwdin's method, and our own script averages over energy, so counts and shares are approximate.", "A shell's centre is the mean energy of the middle 80% of its filled states, over all its element's atoms, and its marks are the means around their 10% and 90% points. Its count includes its share of the bonds, so a formally empty shell has one too.", "What a shell has below the lowest energy that is counted, as in the 2s bands of N, O and F, is left out, so its count can be short.", "Energies are from the valence-band top, and states are counted down to −12 eV, or −17 for Ba 5p and Te 5s. A shell may have gaps between its marks, so its centre is a mean and needn't be a level. Weight in a distant band can pull a mark far out, and the centre too.", "The shares of the highest filled and the lowest empty state are means over any states that are degenerate with them. Those within 0.3 eV can differ, since a flatter band nearby can outweigh that state.", "The rest of the states lies in shells that aren't named, such as most elements' outer s, or in no orbital, as between the atoms. Most metals' empty p shells aren't projected on, so their neighbours' counts and shares take in part of that weight.", "The empty d shell of Ba is projected on for the shares, and not for the counts.", "The d shell of Ba is wide enough to take in part of the neighbours' states, so its weight in the filled states can be too high.", "These states are calculated without spin–orbit coupling, which would split Ba 5p, Br 4p and Te 5p.", "The remaining notes are on the crystal's structure and ground state.", "The gap in r²SCAN+rVV10 is typically 20 to 30% too narrow, by our tests."], "values": {"filled_shells": {"Ba 5p": {"electrons_per_atom": 5.9, "centre_eV": -10.96, "lower_mark_eV": -11.4, "upper_mark_eV": -9.9}, "Te 5s": {"electrons_per_atom": 1.3, "centre_eV": -8.08, "lower_mark_eV": -11.0, "upper_mark_eV": -0.5}, "Te 5p": {"electrons_per_atom": 2.0, "centre_eV": -3.77, "lower_mark_eV": -4.4, "upper_mark_eV": -0.7}, "Br 4p": {"electrons_per_atom": 5.8, "centre_eV": -2.17, "lower_mark_eV": -2.8, "upper_mark_eV": -1.5}, "O 2p": {"electrons_per_atom": 5.2, "centre_eV": -1.82, "lower_mark_eV": -5.2, "upper_mark_eV": -0.4}}, "shares_within_0.3_eV_of_the_valence_band_top_percent": {"O 2p": 70, "Te 5p": 10, "Te 5s": 7, "Ba 5d": 4, "Br 4p": 4, "the rest": 5}, "shares_within_0.3_eV_of_the_conduction_band_bottom_percent": {"Ba 5d": 46, "Te 5p": 20, "O 2p": 11, "Te 5s": 5, "Br 4p": 3, "the rest": 16}, "shares_of_the_highest_filled_state_percent": {"O 2p": 63, "Te 5p": 15, "Te 5s": 10, "Br 4p": 4, "Ba 5d": 2, "the rest": 5}, "shares_of_the_lowest_empty_state_percent": {"Ba 5d": 51, "Te 5p": 17, "O 2p": 12, "Te 5s": 4, "Br 4p": 2, "the rest": 13}}, "structure": {"cell": {"a": 5.886, "b": 5.886, "c": 13.584}, "sites": [["Ba", "2a", 0, 0, 0], ["Ba", "2a", 0, 0, 0.2971], ["Ba", "2b", 0.5, 0, 0.5069], ["Te", "2b", 0.5, 0, 0.8383], ["Br", "2a", 0, 0, 0.6344], ["Br", "2b", 0.5, 0, 0.1437], ["O", "8f", 0.2774, 0.2233, 0.8913]], "relaxed_in": "r²SCAN+rVV10", "starting_structure": "a calculated one, made by putting other elements into a structure from the Materials Project or the Crystallography Open Database and relaxing it with the learned potential PET-OMat"}, "ground_state": {"method": "r²SCAN+rVV10", "program": "our DFT code", "energy_above_hull_meV_per_atom": 19, "magnetic_order": "none"}, "notes_on_the_results": {"notes": ["The highest energy at which Ba 5p holds most of the states is −10.59 eV, and the next band begins 1.65 eV above that."]}, "run_times": {"this_property": ["Our DFT code, r²SCAN+rVV10 single point with density of states, 2 runs (10 atoms, 5×5×5 k-mesh, 10×10×10 k-mesh for the density of states): 32 to 41 s each on 16 vCPUs (Intel Xeon).", "Of these, the runs added for the analysis of the shells (methods run: r²SCAN+rVV10) used 11 vCPU-minutes.", "Of these, the runs added for the analysis of the band edges (methods run: r²SCAN+rVV10) used 8.5 vCPU-minutes.", "A calculation may also rest on runs that weren't added for it."]}}